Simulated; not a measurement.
{"formula": "GdScH2Br4", "space_group": "P-6m2", "property": "orbital make-up of the electronic states", "method": {"name": "r²SCAN+rVV10, with Löwdin's projections of the states", "program": "our DFT code", "known_error": "In our tests on 61 crystals, our DFT code and VASP agreed within 0.05 eV on a centre and 1 point on a share nine times in ten, but another choice of orbitals often changes a share by 10 to 60% of itself, and typically moves a centre by 0.1 eV, or by 0.3 for an early metal's d and 0.7 for a metal's p."}, "notes": ["Our DFT code projects the states on free atoms' orbitals, made orthogonal by Löwdin's method, and our own script averages over energy, so counts and shares are approximate.", "A shell's centre is the mean energy of the middle 80% of its filled states, over all its element's atoms, and its marks are the means around their 10% and 90% points. Its count includes its share of the bonds, so a formally empty shell has one too.", "r²SCAN puts Gd's filled 4f states about 3 eV too high, and its empty ones too low.", "The shares of the highest filled and the lowest empty state are means over any states that are degenerate with them. Those within 0.3 eV can differ, since a flatter band nearby can outweigh that state.", "The rest of the states lies in shells that aren't named, such as most elements' outer s, or in no orbital, as between the atoms. Most metals' empty p shells aren't projected on, so their neighbours' counts and shares take in part of that weight.", "The d shells of Gd and Sc are wide enough to take in part of the neighbours' states, so their weight in the filled states can be too high.", "These states are calculated without spin–orbit coupling, which would split Br 4p and Gd 4f.", "The remaining notes are on the crystal's structure and ground state.", "The gap of a halide in r²SCAN+rVV10 is typically 25 to 35% too narrow, by our tests.", "r²SCAN+rVV10 can choose the wrong magnetic order, or give one to a crystal that really has none."], "values": {"filled_shells": {"Gd 5d": {"electrons_per_atom": 2.0, "centre_eV": null, "lower_mark_eV": null, "upper_mark_eV": -1.3}, "Gd 4f": {"electrons_per_atom": 7.1, "centre_eV": -3.87, "lower_mark_eV": -4.0, "upper_mark_eV": -3.7}, "Sc 3d": {"electrons_per_atom": 1.7, "centre_eV": null, "lower_mark_eV": null, "upper_mark_eV": -0.7}, "H 1s": {"electrons_per_atom": 1.2, "centre_eV": -2.73, "lower_mark_eV": -4.8, "upper_mark_eV": -0.7}, "Br 4p": {"electrons_per_atom": 5.3, "centre_eV": -2.42, "lower_mark_eV": -4.0, "upper_mark_eV": -1.3}}, "shares_within_0.3_eV_of_the_valence_band_top_percent": {"Br 4p": 52, "H 1s": 30, "Sc 3d": 16, "Gd 5d": 1, "the rest": 2}, "shares_within_0.3_eV_of_the_conduction_band_bottom_percent": {"Gd 4f": 74, "Sc 3d": 18, "Br 4p": 3, "Gd 5d": 3, "the rest": 2}, "shares_of_the_highest_filled_state_percent": {"Br 4p": 53, "H 1s": 34, "Sc 3d": 8, "Gd 4f": 2, "Gd 5d": 1, "the rest": 3}, "shares_of_the_lowest_empty_state_percent": {"Sc 3d": 63, "Gd 4f": 16, "Br 4p": 12, "Gd 5d": 6, "the rest": 4}}, "structure": {"cell": {"a": 3.73, "c": 13.911}, "sites": [["Gd", "1a", 0, 0, 0], ["Sc", "1b", 0, 0, 0.5], ["H", "1c", "1/3", "2/3", 0], ["H", "1f", "2/3", "1/3", 0.5], ["Br", "2h", "1/3", "2/3", 0.3707], ["Br", "2i", "2/3", "1/3", 0.1411]], "relaxed_in": "r²SCAN+rVV10", "starting_structure": "a calculated one from the Open Quantum Materials Database"}, "ground_state": {"method": "r²SCAN+rVV10", "program": "our DFT code", "energy_above_hull_meV_per_atom": 23, "magnetic_order": "antiferromagnetic"}, "notes_on_the_results": {"notes": ["Part of Gd 5d lies far down, among the s bands, which pull its lower mark down to −10.5 eV, and can pull its centre too, which comes out at −3.03 eV, so neither is given as a value.", "Part of Sc 3d lies far down, among the s bands, which pull its lower mark down to −7.4 eV, and can pull its centre too, which comes out at −2.30 eV, so neither is given as a value.", "Energies are from the valence-band top, and states are counted down to −12 eV, or −17 for Gd 5d, Sc 3d and Br 4p. A shell may have gaps between its marks, so its centre is a mean and needn't be a level. Weight in a distant band can pull a mark far out, and the centre too."]}, "run_times": {"this_property": ["Our DFT code, r²SCAN+rVV10 single point with density of states (32 atoms, 48 k-points, 288-point k-mesh for the density of states, spin-polarised): 7.1 min on 16 vCPUs (Intel Xeon)."]}}